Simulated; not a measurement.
{"formula": "RbLiPbCl6", "space_group": "P312", "property": "Bader charges", "method": {"name": "r²SCAN+rVV10, with Bader's analysis of the density", "program": "our DFT code", "known_error": "In our tests on over 100 crystals, our DFT code's and VASP's mean charges of an element differed by 0.01 e in the median, and by about 0.3 e at most, in perchlorates, where our DFT code's match a calculation with all the electrons."}, "notes": ["A Bader charge is not an oxidation state: in a salt it's usually smaller, and in an alloy it also counts how the atoms share the space.", "Our own script averages the atoms' charges, and gives any maximum of the density on a bond between two like atoms of a non-metal or metalloid to those atoms.", "The values leave out spin–orbit coupling.", "The remaining notes are on the crystal's structure and ground state.", "The gap of a halide in r²SCAN+rVV10 is typically 25 to 35% too narrow, by our tests."], "structure": {"cell": {"a": 6.572, "c": 7.214}, "sites": [["Rb", "1a", 0, 0, 0], ["Li", "1d", "1/3", "2/3", 0.5], ["Pb", "1f", "2/3", "1/3", 0.5], ["Cl", "6l", 0.3691, 0, 0.7028]], "relaxed_in": "r²SCAN+rVV10", "starting_structure": "a calculated one from the Alexandria database"}, "values": {"mean_charges_e": {"Rb": 0.89, "Li": 0.91, "Pb": 1.78, "Cl": -0.6}, "mean_basin_volumes_Å3": {"Rb": 28.7, "Li": 3.6, "Pb": 16.5, "Cl": 33.5}}, "ground_state": {"method": "r²SCAN+rVV10", "program": "our DFT code", "energy_above_hull_meV_per_atom": 51, "magnetic_order": "none"}, "notes_on_the_results": {"notes": ["The basins leave out 7% of the cell, where the density is under 0.001 electrons per bohr³."]}, "run_times": {"this_property": ["Our DFT code, r²SCAN+rVV10 single point with Bader charges (9 atoms, 180 k-points): 26 s on 4 vCPUs (Intel Xeon)."]}}